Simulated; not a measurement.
{"material": "amorphous SiO₂/largely crystalline HfO₂ with an oxide layer of 50% La and 50% Mo", "family": "dipole layers between amorphous silica and largely crystalline hafnia", "design": {"dopant": "La", "codopant": "Mo", "share": 50}, "added_cations_1e14_per_cm2": {"La": 3.63, "Mo": 3.63}, "method": "Learned potentials made this structure. NEP89 quenched the two films, and PET-MAD relaxed them, and then, with every mass set to 25 u, melted the middle of the stack at 5000 K, held it at 3200 K for 4.5 ps, cooled it to 1400 K in 9 ps and then to 100 K, and relaxed it. r²SCAN at 500 eV (PAW, Γ point, dipole correction) then relaxed it for up to 12 steps, towards 0.12 eV/Å. Atoms tagged 0 stayed where the potentials put them, and those tagged 2 moved as one body. The undoped stacks' and crystalline oxides' values were calculated beforehand in the DFT code, with the same PAW files. A threshold shift is the vacuum step of a blank, which is the same stack with a layer of HfO₂, less this stack's.", "check_against_measurements": "This method missed its check: for six elements, differences between mean shifts were 0.32 V off, where 0.25 was allowed and predicting no change gives 0.44. That supports a large change's direction, and not its size. The other quantities are unchecked. No measured shift was compared for Mo.", "limits": "There is no silicon channel, gate metal or fixed charge, and the layer was put at the interface by hand. The potentials have no explicit long-range electrostatics. PET-MAD's energies favour large dipoles more than r²SCAN's do, so it probably exaggerates differences between layers. The slab's free faces can set its gap. The melt's height is fixed by an assumed volume for each oxide, which the added thickness mostly repeats.", "note": "This is one small glass. Its step scatters from glass to glass by 0.6 to 1.2 V, depending on the layer, so only the mean of many is a prediction. A state's shares are as the DFT code divides it among the atoms, and another division would give other shares.", "zero_of_the_shifts": "The blank only adds HfO₂ to HfO₂, which should shift nothing, yet its vacuum step lies 0.26 ± 0.05 V from that of the stack with no layer, for an unknown cause. So the zero of these shifts is unsure by about that much, and those from the blank were mostly more negative than the measured ones.", "threshold_shift_of_all_cells_V": {"mean": -0.446, "standard_error": 0.066, "cells": 127, "mean_from_the_stack_with_no_layer": -0.179}, "r2SCAN": {"vacuum_step_hafnia_less_silica_eV": -1.916, "slab_gap_eV": 2.822, "highest_filled_state_shares": {"O": 0.94, "Si": 0.01, "Hf": 0.02, "Mo": 0.0, "La": 0.03}, "lowest_empty_state_shares": {"O": 0.38, "Si": 0.0, "Hf": 0.06, "Mo": 0.55, "La": 0.0}, "threshold_shift_V": -0.083, "largest_force_left_eV_per_angstrom": 0.12, "dopants": {"La": {"effective_coordination_number": 6.03, "oxygen_bond_angstrom": 2.463, "share_of_its_oxygens_on_Si": 0.26, "share_of_its_oxygens_on_Hf": 0.48}, "Mo": {"effective_coordination_number": 3.93, "oxygen_bond_angstrom": 1.775, "share_of_its_oxygens_on_Si": 0.0, "share_of_its_oxygens_on_Hf": 0.56}}, "Si_O_Si_bridges": 46, "oxygens_on_one_Si": 4, "O_O_bonds": 0}, "HSE06_on_that_structure": {"vacuum_step_hafnia_less_silica_eV": -2.019, "slab_gap_eV": 3.89}, "structure_from_the_learned_potentials": {"cell_angstrom": [10.5, 10.5, 30.0], "elements": "O O O O Si O O Si O O O Si O O Si O O Si O O O O O O O O O O Si O Si O Si O O Si O Si O O O O Si O Si O O Si O O Si Si Si O O Si O O O O O Si Si O Si Si O Si Si Si O O O O O O O O O O O Hf Hf O Hf Hf O O O O O O O O O O O O O Hf O Hf O Hf O O O Hf O O O O Hf O O O O O Hf O Hf O Hf Hf Hf Hf Hf Hf Hf Hf O O O Hf Hf O O Hf O O O Hf O Hf Mo O O O O O O O O O Mo La O O La O Mo O O La O La O Mo O O", "tags": "10111101010011110011001101001001100010001001010101010111000000010100100111211111222121211122212122222212121112221111221211211111212212222222111211111111111111111111111111", "positions_angstrom": [[1.344, 1.986, 9.75], [8.316, 8.392, 5.342], [5.046, 4.28, 12.093], [1.786, 0.525, 11.84], [2.503, 1.727, 10.878], [8.425, 4.956, 12.041], [6.318, 6.711, 5.163], [5.338, 3.154, 13.299], [1.421, 1.264, 5.417], [6.328, 0.77, 10.142], [6.534, 1.057, 5.842], [5.37, 5.598, 5.855], [4.681, 9.194, 10.219], [4.338, 5.093, 9.516], [8.611, 9.119, 11.396], [10.085, 3.257, 12.77], [9.181, 1.003, 5.483], [1.27, 0.757, 8.714], [7.764, 10.317, 12.095], [8.056, 2.34, 11.374], [0.269, 9.429, 5.618], [5.67, 9.144, 5.65], [8.186, 7.651, 11.945], [3.252, 7.415, 9.034], [2.613, 5.385, 7.458], [6.509, 5.983, 10.666], [7.86, 4.992, 8.019], [8.038, 2.604, 7.2], [5.003, 5.449, 10.977], [3.978, 0.631, 5.618], [2.709, 4.539, 6.074], [9.02, 6.273, 9.852], [3.618, 7.996, 10.517], [3.137, 3.019, 6.371], [5.168, 0.045, 7.915], [8.206, 8.943, 8.242], [1.129, 9.888, 9.539], [0.126, 0.5, 6.001], [1.202, 4.577, 5.482], [2.591, 0.856, 7.787], [2.704, 2.933, 11.846], [9.595, 8.329, 7.663], [6.825, 8.054, 5.924], [4.202, 6.803, 11.456], [2.78, 1.459, 6.286], [3.786, 1.117, 10.105], [8.992, 4.563, 5.68], [8.017, 6.268, 11.126], [10.44, 6.802, 5.689], [5.842, 1.739, 12.579], [10.389, 5.257, 6.162], [1.194, 9.655, 11.145], [3.793, 6.082, 8.299], [10.205, 9.333, 11.683], [9.574, 3.785, 9.952], [6.972, 1.168, 11.576], [3.939, 5.173, 5.186], [8.042, 10.459, 7.676], [7.034, 8.044, 7.553], [0.086, 0.824, 7.613], [4.993, 6.322, 7.255], [9.786, 8.22, 6.048], [7.77, 4.099, 6.67], [8.246, 9.064, 9.825], [9.235, 4.966, 8.889], [4.963, 0.151, 9.538], [6.305, 4.276, 6.011], [5.329, 0.082, 6.292], [9.135, 3.525, 11.5], [7.97, 1.132, 6.565], [10.423, 5.112, 7.797], [2.313, 8.516, 11.322], [2.255, 8.001, 14.323], [2.25, 7.832, 17.445], [5.758, 7.065, 24.783], [9.799, 6.937, 21.144], [8.778, 0.328, 17.687], [9.943, 5.186, 19.142], [4.495, 0.21, 21.159], [0.756, 6.432, 12.215], [8.52, 1.813, 23.02], [1.8, 8.81, 24.409], [4.386, 0.062, 23.31], [10.122, 10.436, 21.033], [9.634, 3.564, 23.31], [3.157, 7.384, 19.089], [5.798, 5.308, 22.827], [6.174, 0.014, 19.029], [10.408, 6.381, 14.859], [9.938, 8.691, 19.136], [8.2, 7.06, 24.835], [2.948, 0.061, 24.834], [3.271, 5.312, 23.021], [7.164, 10.473, 21.276], [0.507, 7.063, 24.781], [9.757, 3.68, 21.206], [5.758, 3.561, 24.784], [0.55, 8.81, 22.824], [2.948, 3.561, 24.837], [1.8, 5.311, 24.409], [8.199, 0.061, 24.833], [7.052, 8.81, 24.41], [10.121, 4.415, 16.501], [1.8, 1.809, 24.409], [4.879, 7.167, 21.179], [0.548, 5.312, 22.823], [7.474, 8.369, 19.806], [0.662, 8.55, 20.727], [10.301, 8.889, 15.721], [3.271, 1.812, 23.02], [8.522, 8.81, 23.02], [8.52, 5.312, 23.019], [8.834, 6.947, 19.286], [5.094, 2.521, 18.927], [2.007, 3.536, 20.839], [8.89, 6.768, 17.226], [8.199, 3.563, 24.837], [5.798, 1.803, 22.827], [5.71, 9.081, 20.678], [0.548, 1.802, 22.825], [0.737, 5.054, 20.731], [1.893, 4.845, 18.533], [7.051, 1.809, 24.411], [5.751, 9.513, 17.397], [8.491, 10.252, 19.748], [5.747, 5.299, 20.718], [3.51, 3.655, 19.413], [8.495, 3.681, 19.628], [4.385, 3.562, 23.313], [6.073, 1.744, 20.596], [2.948, 7.061, 24.834], [5.799, 8.809, 22.827], [6.287, 0.974, 16.478], [9.636, 0.062, 23.308], [7.051, 5.311, 24.411], [3.271, 8.811, 23.02], [0.508, 3.563, 24.779], [4.386, 7.063, 23.31], [5.758, 0.062, 24.783], [0.507, 0.062, 24.781], [7.357, 5.578, 19.534], [2.012, 9.134, 15.906], [1.823, 6.793, 20.534], [9.636, 7.062, 23.308], [7.939, 1.652, 16.845], [7.376, 8.84, 16.392], [6.552, 3.749, 14.196], [7.984, 1.732, 19.681], [7.795, 3.286, 17.539], [2.489, 2.094, 18.606], [4.12, 2.708, 14.297], [4.029, 9.778, 16.505], [6.978, 3.592, 20.95], [2.02, 0.546, 15.409], [8.814, 7.862, 15.838], [1.685, 2.528, 13.784], [4.546, 3.611, 21.193], [8.022, 6.986, 14.564], [1.812, 1.211, 20.684], [1.864, 3.113, 16.264], [1.338, 6.443, 13.808], [4.318, 5.525, 19.219], [2.31, 9.251, 19.94], [3.831, 1.698, 16.473], [2.168, 4.932, 14.087], [8.584, 4.479, 14.531], [10.319, 2.605, 18.556], [0.796, 3.718, 17.553], [4.914, 8.31, 18.784], [8.79, 1.964, 15.371]]}, "structure_after_r2SCAN": {"cell_angstrom": [10.5, 10.5, 30.0], "elements": "O O O O Si O O Si O O O Si O O Si O O Si O O O O O O O O O O Si O Si O Si O O Si O Si O O O O Si O Si O O Si O O Si Si Si O O Si O O O O O Si Si O Si Si O Si Si Si O O O O O O O O O O O Hf Hf O Hf Hf O O O O O O O O O O O O O Hf O Hf O Hf O O O Hf O O O O Hf O O O O O Hf O Hf O Hf Hf Hf Hf Hf Hf Hf Hf O O O Hf Hf O O Hf O O O Hf O Hf Mo O O O O O O O O O Mo La O O La O Mo O O La O La O Mo O O", "tags": "10111101010011110011001101001001100010001001010101010111000000010100100111211111222121211122212122222212121112221111221211211111212212222222111211111111111111111111111111", "positions_angstrom": [[1.357, 1.995, 9.736], [8.316, 8.392, 5.342], [5.102, 4.309, 12.077], [1.783, 0.552, 11.822], [2.526, 1.735, 10.85], [8.398, 4.96, 12.007], [6.318, 6.711, 5.163], [5.41, 3.193, 13.278], [1.421, 1.264, 5.417], [6.346, 0.78, 10.141], [6.534, 1.057, 5.842], [5.37, 5.598, 5.855], [4.724, 9.183, 10.215], [4.339, 5.096, 9.514], [8.626, 9.119, 11.392], [10.113, 3.329, 12.761], [9.181, 1.003, 5.483], [1.27, 0.757, 8.714], [7.773, 10.309, 12.098], [8.122, 2.312, 11.364], [0.269, 9.429, 5.618], [5.67, 9.144, 5.65], [8.202, 7.651, 11.931], [3.262, 7.421, 9.032], [2.613, 5.385, 7.458], [6.504, 6.036, 10.631], [7.86, 4.992, 8.019], [8.038, 2.604, 7.2], [5.014, 5.47, 10.96], [3.978, 0.631, 5.618], [2.709, 4.539, 6.074], [9.025, 6.283, 9.836], [3.639, 8.008, 10.508], [3.137, 3.019, 6.371], [5.168, 0.045, 7.915], [8.206, 8.943, 8.242], [1.108, 9.895, 9.539], [0.126, 0.5, 6.001], [1.202, 4.577, 5.482], [2.591, 0.856, 7.787], [2.757, 2.943, 11.807], [9.595, 8.329, 7.663], [6.825, 8.054, 5.924], [4.2, 6.809, 11.456], [2.78, 1.459, 6.286], [3.794, 1.089, 10.092], [8.992, 4.563, 5.68], [8.014, 6.282, 11.097], [10.44, 6.802, 5.689], [5.898, 1.769, 12.572], [10.389, 5.257, 6.162], [1.202, 9.67, 11.139], [3.793, 6.082, 8.299], [10.22, 9.338, 11.698], [9.585, 3.793, 9.948], [7.009, 1.169, 11.567], [3.939, 5.173, 5.186], [8.042, 10.459, 7.676], [7.034, 8.044, 7.553], [0.086, 0.824, 7.613], [4.993, 6.322, 7.255], [9.786, 8.22, 6.048], [7.77, 4.099, 6.67], [8.26, 9.076, 9.824], [9.235, 4.966, 8.889], [4.989, 0.144, 9.536], [6.305, 4.276, 6.011], [5.329, 0.082, 6.292], [9.147, 3.541, 11.494], [7.97, 1.132, 6.565], [10.423, 5.112, 7.797], [2.345, 8.558, 11.31], [2.431, 7.978, 14.207], [2.412, 7.928, 17.346], [5.898, 7.217, 24.659], [9.938, 7.086, 21.024], [8.955, 0.502, 17.57], [10.091, 5.323, 19.034], [4.659, 0.357, 21.03], [0.858, 6.414, 12.119], [8.661, 1.966, 22.896], [1.941, 8.963, 24.285], [4.527, 0.214, 23.186], [10.246, 10.576, 20.914], [9.774, 3.716, 23.186], [3.323, 7.536, 18.992], [5.939, 5.461, 22.703], [6.326, 0.155, 18.887], [10.515, 6.456, 14.768], [10.095, 8.827, 19.01], [8.34, 7.212, 24.711], [3.088, 0.214, 24.71], [3.412, 5.464, 22.897], [7.312, 10.613, 21.142], [0.647, 7.216, 24.657], [9.897, 3.822, 21.094], [5.898, 3.713, 24.66], [0.69, 8.962, 22.7], [3.088, 3.713, 24.713], [1.94, 5.463, 24.285], [8.339, 0.213, 24.709], [7.193, 8.963, 24.286], [10.258, 4.448, 16.419], [1.941, 1.962, 24.285], [5.002, 7.318, 21.055], [0.689, 5.464, 22.699], [7.617, 8.521, 19.641], [0.804, 8.691, 20.602], [10.499, 8.95, 15.554], [3.411, 1.965, 22.896], [8.663, 8.963, 22.896], [8.66, 5.465, 22.895], [8.982, 7.087, 19.156], [5.23, 2.665, 18.799], [2.164, 3.715, 20.71], [9.084, 6.848, 17.115], [8.339, 3.715, 24.713], [5.939, 1.956, 22.703], [5.858, 9.234, 20.55], [0.688, 1.955, 22.701], [0.865, 5.207, 20.618], [2.055, 4.949, 18.344], [7.191, 1.962, 24.287], [5.938, 9.616, 17.267], [8.628, 10.393, 19.607], [5.897, 5.449, 20.598], [3.668, 3.815, 19.286], [8.634, 3.818, 19.506], [4.526, 3.715, 23.189], [6.21, 1.886, 20.468], [3.088, 7.213, 24.71], [5.939, 8.962, 22.703], [6.422, 1.06, 16.347], [9.777, 0.215, 23.184], [7.191, 5.464, 24.287], [3.411, 8.964, 22.896], [0.648, 3.716, 24.655], [4.526, 7.216, 23.186], [5.898, 0.215, 24.659], [0.647, 0.214, 24.657], [7.506, 5.729, 19.424], [2.208, 9.167, 15.754], [1.953, 6.932, 20.398], [9.777, 7.214, 23.184], [8.06, 1.772, 16.709], [7.611, 8.955, 16.329], [6.619, 3.786, 14.182], [8.114, 1.876, 19.571], [7.941, 3.413, 17.402], [2.62, 2.256, 18.478], [4.179, 2.762, 14.261], [4.209, 9.828, 16.368], [7.118, 3.74, 20.825], [2.166, 0.566, 15.272], [9.004, 7.938, 15.725], [1.703, 2.515, 13.731], [4.691, 3.773, 21.063], [8.13, 7.058, 14.504], [1.809, 1.411, 20.487], [1.942, 3.087, 16.138], [1.449, 6.457, 13.709], [4.473, 5.678, 19.099], [2.454, 9.397, 19.838], [3.955, 1.743, 16.376], [2.244, 4.942, 14.022], [8.646, 4.576, 14.508], [10.501, 2.715, 18.559], [0.959, 3.767, 17.455], [5.064, 8.464, 18.676], [8.909, 2.065, 15.233]]}, "run_times": ["melt and quench of 2 cells with the learned potential PET-MAD, 64 runs (170 atoms): 2,538 to 6,444 s each on 4 vCPUs (AMD EPYC, Intel Xeon).", "r²SCAN relaxation, 128 runs (170 atoms): 143 to 1,009 s each on 16 vCPUs (AMD EPYC, Intel Xeon).", "HSE06 single point, 4 runs (170 atoms): 505 to 1,265 s each on 16 vCPUs (AMD EPYC, Intel Xeon)."]}